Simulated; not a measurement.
{"formula": "CaWON2", "space_group": "P1", "property": "effective masses", "method": {"name": "r²SCAN without spin–orbit coupling or phonons, as the bare bands' conductivity masses, averaged over each edge's carriers at 300 K", "program": "The DFT code and BoltzTraP2 26.3.1", "known_error": "We have no test on bands as narrow as its holes', whose masses depend strongly on the functional, and whose real carriers often hop as small polarons, while in our tests the electrons' masses of 12 semiconductors were 8% off HSE06's."}, "notes": ["A carrier's mass is the harmonic mean over directions.", "The distance to the next band is the least at one k-point, among the states within 0.1 eV of the edge.", "Spin–orbit coupling on its heavy atoms can change the masses markedly.", "Coordinates of k are in the reciprocal axes of the conventional cell.", "The remaining notes are on the crystal's structure and ground state.", "The gap in r²SCAN is typically 20 to 30% too narrow, by our tests."], "caution": "Some of these results are doubtful; see the notes after them.", "structure": {"cell": {"a": 5.335, "b": 5.398, "c": 6.009, "alpha": 63.39, "beta": 89.03, "gamma": 60.72}, "sites": [["Ca", "1a", 0, 0, 0], ["Ca", "1a", 0.2832, 0.4513, 0.8301], ["W", "1a", 0.5112, 0.0178, 0.4798], ["W", "1a", 0.7802, 0.4675, 0.3488], ["O", "1a", 0.2416, 0.9434, 0.6586], ["O", "1a", 0.6836, 0.2477, 0.198], ["N", "1a", 0.0981, 0.45, 0.2073], ["N", "1a", 0.472, 0.8827, 0.1623], ["N", "1a", 0.6311, 0.1763, 0.6361], ["N", "1a", 0.829, 0.5703, 0.623]], "relaxed_in": "r²SCAN", "starting_structure": "a calculated one from the Open Quantum Materials Database"}, "values": {"electron_mass_mₑ": 2.0, "electron_masses_by_direction_mₑ": {"at 7° from [110]": 1.2, "at 12° from [1−10]": 1.9, "at 10° from the normal to the ab plane": 8.9}, "electron_density_of_states_mass_mₑ": 4.1, "effective_density_of_conduction_states_at_300_K_per_cm3": 2.1e+20, "conduction_bottom_at": "near k = (−0.01, 0.41, 0.18)", "distance_to_the_next_conduction_band_eV": 0.37, "hole_mass_mₑ": 3.4, "hole_masses_by_direction_mₑ": {"at 10° from [1−10]": 1.8, "at 10° from [110]": 4.7, "at 14° from the normal to the ab plane": 8.8}, "hole_density_of_states_mass_mₑ": 9.8, "effective_density_of_valence_states_at_300_K_per_cm3": 7.7e+20, "valence_top_at": "zone-boundary point k = (0.5, 0, 0)", "distance_to_the_next_valence_band_eV": 0.15}, "ground_state": {"method": "r²SCAN", "program": "dft", "energy_above_hull_meV_per_atom": 44, "magnetic_order": "none"}, "notes_on_the_results": {"notes": ["HSE06 puts the valence top near k = (0.09, 0.05, 0.28), so the holes' masses may differ from these."]}, "run_times": {"this_property": ["r²SCAN single point with band energies, 5 runs (10 atoms, 100 k-points): from 10 s (bands at 320 k-points) to 20 s (bands at 226 k-points) on 16 vCPUs, summing to 72 s.", "r²SCAN single point with band energies (10 atoms, 100 k-points, bands at 2 k-points): 20 s on 4 vCPUs (Intel Xeon).", "BoltzTraP2, band interpolation and Boltzmann transport (10 atoms, 5 bands, 749 irreducible k-points): 15 s on 4 vCPUs (Intel Xeon).", "Together these used 22 vCPU-minutes."]}}